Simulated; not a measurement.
{"formula": "Rb2NiPt2O6", "space_group": "C2/m", "property": "band gap", "method": {"name": "HSE06, without phonons or spin–orbit coupling, but for the values that name the coupling", "program": "dft", "known_error": "In our tests on 44 magnetic insulators of 3d metals, HSE06 missed the measured gap, mostly an edge of absorption, by 0.7 eV on average, and was usually too wide."}, "notes": ["The least direct gap is taken within one spin.", "HSE06's band edges were sought on its k-mesh, at points where the ground state's bands lie at or near their edges, and where its own levels pointed to a narrower gap. So a place that symmetry doesn't fix is usually taken from those bands, and is only rough.", "Excitations within a partly filled d shell can absorb light far below this gap.", "That is with the moments along c, and is only an estimate, since a magnet's band edges may be other states in the two methods.", "Coordinates of k are in the reciprocal axes of the conventional cell.", "The remaining notes are on the crystal's structure and ground state.", "r²SCAN+U can choose the wrong magnetic order, or give one to a crystal that really has none."], "caution": "The crystal's structure or ground state is in some doubt; see the notes after the results.", "structure": {"cell": {"a": 5.425, "b": 9.421, "c": 6.506, "beta": 105.4}, "sites": [["Rb", "4g", 0, 0.1652, 0], ["Ni", "2c", 0, 0, 0.5], ["Pt", "4h", 0, 0.3338, 0.5], ["O", "4i", 0.2915, 0, 0.3421], ["O", "8j", 0.2198, 0.17, 0.6563]], "relaxed_in": "r²SCAN+U (U = 2.4 eV on Ni)", "starting_structure": "a guess, made by putting other elements into another crystal's structure, and relaxing or resizing it with learned potentials"}, "values": {"band_gap_eV": 3.52, "gap_type": "indirect, but nearly direct", "valence_top_at": "zone-boundary point k = (0, 1, 0.5)", "conduction_bottom_at": "near k = (0.65, 0.01, −0.38)", "least_direct_gap_eV": 3.54, "least_direct_gap_at": "near k = (0.7, 0, −0.25)", "band_gap_with_spin_orbit_eV": 3.51, "sizes_of_the_largest_moments_within_atomic_spheres_μB": {"Ni": 1.71}}, "ground_state": {"method": "r²SCAN+U", "program": "dft", "energy_above_hull_meV_per_atom": 0, "band_gap_eV": 2.27, "band_gap_with_spin_orbit_eV": 2.26, "magnetic_order": "ferromagnetic", "kind_of_order_is_decided_in_this_method": false}, "notes_on_the_results": {"notes": ["Both edges belong to the majority spin.", "The gap with spin–orbit coupling is HSE06's, less the 0.01 eV that the coupling takes from the gap in r²SCAN+U on this structure.", "The remaining notes are on the crystal's structure and ground state.", "The magnetic order is undecided, since the lowest states are too close to rank with confidence.", "The gap depends on the order: in r²SCAN+U and on the same k-points, another state, with opposed spins and no net moment, has a gap that is 0.05 eV wider."]}, "run_times": {"this_property": ["HSE06 single point with band energies (11 atoms, 48 k-points, bands at 8 k-points, spin-polarised): 21 s on 16 vCPUs (Intel Xeon)."]}}